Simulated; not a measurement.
{"formula": "VFe2Rh5", "space_group": "Pbam", "property": "plasma frequency and Fermi velocity", "method": {"name": "r²SCAN", "program": "The DFT code and BoltzTraP2 26.3.1", "known_error": "In our tests on 28 metals, its plasma frequencies missed the measured ones by 13% in the median and were mostly too high, most of all in the magnets Fe and FeSn, at 1.7 and 2.6 times the measured."}, "notes": ["BoltzTraP2 interpolated the bands from 441 irreducible k-points. The sums over the Fermi surface are at 300 K, without spin–orbit coupling. The plasma frequency is Drude's, unscreened. All electrons are taken to have one mean free path λ, which isn't calculated. Correlations that make electrons heavier are left out.", "These are the figures of the magnetic order that is given, and can change much with that order.", "The remaining notes are on the crystal's structure and ground state.", "r²SCAN puts the magnetic metals Cr, Fe and Co too low in energy beside many of their compounds, so one that has been made can seem unstable, most of all where that element is among its competing phases.", "r²SCAN can give a metal moments that are too large, or that the real one lacks, and can choose the wrong order."], "caution": "The crystal's structure or ground state is in some doubt; see the notes after the results.", "structure": {"cell": {"a": 5.258, "b": 10.204, "c": 4.055}, "sites": [["V", "2a", 0, 0, 0], ["Fe", "4h", 0.1687, 0.3613, 0.5], ["Rh", "2c", 0, 0.5, 0], ["Rh", "4g", 0.1017, 0.7681, 0], ["Rh", "4h", 0.1832, 0.1078, 0.5]], "relaxed_in": "r²SCAN", "starting_structure": "a calculated one from the Alexandria database"}, "values": {"plasma_frequency_eV": 2.95, "rms_fermi_velocity_1e5_m_per_s": 3.21, "resistivity_times_mean_free_path_1e-16_ohm_m2": 20.3, "lowest_plasma_frequency_eV": 2.69, "highest_plasma_frequency_eV": 3.16, "resistivity_times_mean_free_path_along_best_axis_1e-16_ohm_m2": 16.1, "resistivity_times_mean_free_path_along_worst_axis_1e-16_ohm_m2": 24.8, "spin_polarisation_of_current_percent": 27}, "ground_state": {"method": "r²SCAN", "program": "dft", "energy_above_hull_meV_per_atom": 90, "magnetic_order": "ferrimagnetic"}, "notes_on_the_results": {"notes": ["The plasma frequency is 3.16 eV along c, 2.99 along a and 2.69 along b, with a root mean square of 2.95.", "The resistivity times λ is 16.1 × 10⁻¹⁶ Ω m² along c, 22.0 along a and 24.8 along b, with a harmonic mean of 20.3.", "The mean plasma frequency is 2.36 eV for the majority spin and 1.78 eV for the minority spin, which add in squares. In these sums the two spins have 0.14 and 0.30 states per eV and atom, with root-mean-square velocities of 4.48 and 2.36 × 10⁵ m/s. With one relaxation time, the current's spin polarisation is 27%, in favour of the majority spin.", "The remaining notes are on the crystal's structure and ground state.", "The crystal's relaxation moved far from the starting structure.", "The ground state leaves out spin–orbit coupling, which is strong on Rh, and can change or remove the moments, and with them the order and any gap."]}, "run_times": {"this_property": ["r²SCAN single point with band energies, 8 runs (16 atoms, 400 k-points, spin-polarised): from 47 s (bands at 80 k-points) to 2.2 min (bands at 177 k-points) on 16 vCPUs (Intel Xeon), summing to 12 min.", "BoltzTraP2, band interpolation and Boltzmann transport, 3 runs (16 atoms): from 6 s (22 bands, 80 irreducible k-points) to 7 s (23 bands, 177 irreducible k-points) on 4 vCPUs (AMD EPYC), summing to 19 s.", "Together these used 3.2 vCPU-hours."]}}